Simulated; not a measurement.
{"formula": "HfTi3Zn8", "space_group": "P3m1", "property": "magnetic ground state among collinear orders", "method": {"name": "r²SCAN", "program": "dft", "known_error": "On metals with no moment on V to Ni or in an f shell in our tests, it told rightly whether a magnet has a net moment or is an antiferromagnet in 4 of 7, gave moments to 7 of 18 that have no magnetic order, and made weak magnets' moments several times too large. Its competing phases and elements may have used any of our builds. Put on one zero, their energies agreed within 0.13 meV per atom in nine of ten, but about one magnetic run in fifty ended in another state."}, "notes": ["The moments are spins alone, and a site's is that within a sphere whose radius is about 0.4 of its atom's shortest bond.", "A label such as Ti1 counts that element's sites, in the structure's order.", "The values with spin–orbit coupling rest on a further run, with no atom moved and the spins started along c. All the others leave it out.", "r²SCAN can give a metal moments that are too large, or that the real one lacks, and can choose the wrong order."], "caution": "Some of these results are doubtful; see the notes after them.", "structure": {"cell": {"a": 5.062, "c": 8.173}, "sites": [["Hf", "1a", 0, 0, 0], ["Ti", "1a", 0, 0, 0.3721], ["Ti", "1b", "1/3", "2/3", 0.5003], ["Ti", "1b", "1/3", "2/3", 0.8652], ["Zn", "1c", "2/3", "1/3", 0.436], ["Zn", "1c", "2/3", "1/3", 0.9348], ["Zn", "3d", 0.4953, 0.5047, 0.1874], ["Zn", "3d", 0.8378, 0.1622, 0.6829]], "relaxed_in": "r²SCAN", "starting_structure": "a calculated one from the Alexandria database"}, "values": {"magnetic_order": "ferromagnetic", "kind_of_order_is_decided_in_this_method": true, "net_moment_μB_per_formula_unit": 5.21, "magnetisation_T": 0.34, "site_moments_μB": {"Hf": 0.42, "Ti1": 1.16, "Ti2": 1.1, "Ti3": 1.28}, "spin_polarisation_at_fermi_level_percent": -2, "with_spin_orbit": {"sizes_of_spin_moments_μB": {"Hf": 0.43, "Ti": {"from": 1.12, "to": 1.29}}, "net_spin_moment_μB_per_formula_unit": 5.34}, "without_it_on_the_same_k_points": {"sizes_of_spin_moments_μB": {"Hf": 0.43, "Ti": {"from": 1.12, "to": 1.3}}, "net_spin_moment_μB_per_formula_unit": 5.35}, "list_of_orders": [{"order": "parallel spins", "energy_meV_per_magnetic_atom": 0}, {"order": "spins opposed in none of the Ti2–Ti3 pairs at 2.98 Å, none of the Ti1–Ti2 pairs at 3.10 Å, all of the Ti1–Ti3 pairs at 5.07 Å and none of the Ti1–Ti2 pairs at 5.94 Å", "energy_meV_per_magnetic_atom": 13.5}, {"order": "spins opposed in all of the Ti2–Ti3 pairs at 2.98 Å, none of the Ti1–Ti2 pairs at 3.10 Å, none of the Ti1–Ti3 pairs at 5.07 Å and none of the Ti1–Ti2 pairs at 5.94 Å", "energy_meV_per_magnetic_atom": 31}]}, "ground_state": {"method": "r²SCAN", "program": "dft", "energy_above_hull_meV_per_atom": 0}, "notes_on_the_results": {"notes": ["By their coarse meshes of k-points, the list's energies can be several meV off.", "The polarisation is averaged over about 0.1 eV, and is negative since it favours the minority spin.", "This is the lowest state found from 19 collinear starts. The list's distances and energies, per Ti, are from rougher runs with fewer k-points, on the structure relaxed from parallel spins. With the two compared states relaxed and with the full k-points, the best other state lies 14.4 meV per Ti higher. The list leaves out further states, from +48 up."]}}